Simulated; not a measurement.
{"step": "WOI2* → WOI* + I*", "face": "tetragonal WSi₂(112)", "about": "Part of a network of reactions for the thermal atomic layer deposition of WSi2 on itself. The slab was cut from the crystal at rev-vdW-DF2's lattice (a = 3.226, c = 7.858 Å), and is 8.4 Å thick, with its lowest 57% of atoms held and Si outermost. In rev-vdW-DF2 it had the lowest surface energy of 19 endings of 9 low-index faces that aren't polar, each in its smallest cell, at chemical potentials midway between those of the film's equilibria with its two neighbouring solids. In rev-vdW-DF2's tests of this slab with Cl, CO and an adatom, a finer k-mesh than the energies' moved an energy of adsorption by up to 0.005 eV (0.3%), a wider cell (where the site was the same) by 0.04 eV (2.4%), and more held layers by 0.09 eV (5.5%), where the percentages are of those energies' mean size. Its outer atoms shift off their symmetric places, in patterns that lie within 0.02 eV a cell of one another. The film is taken to be this form of the crystal, though it may grow in another, or be amorphous.", "method": "Plane-wave PAW DFT in our DFT code. rev-vdW-DF2 made the structures and vibrations, from starts that learned potentials proposed, and r²SCAN+rVV10, optB88-vdW and RPBE are single points on those structures. optB88-vdW is close kin to rev-vdW-DF2, so their agreement shows little, and RPBE has no dispersion, so it binds large fragments too weakly. A star marks what is adsorbed. Each fragment is alone in its cell on a clean face, where a film that grows is crowded and rough. Energies are electronic, with no zero-point energy unless they say so. The slab is W24Si60, with its lowest 48 atoms held, in a cell of 1.24 nm² by 25 Å, with a dipole correction. Its k-mesh is 2×2 shifted for structures and 3×3 for energies, which are extrapolated from a Gaussian smearing of 0.2 eV. Each energy had a search for lower electronic states. rev-vdW-DF2's also tested for a magnet, and the other methods have spin only where it found one. Wavenumbers are with the slab held still, so by the reduced mass the stretch of a bond to one of its atoms is too low, by up to about half where that atom is much the lighter. Reactants and products are each at their lowest found, and apart, from runs that aren't among those timed here. Atoms count as bonded within 1.22 times the sum of their covalent radii plus 0.1 Å, and hollows of different stacking aren't told apart.", "search": "The learned potential PET-MAD began 18 scans and 40 guesses with the bonds half made, and refined the lowest, which it also tried at 24 other places. Another learned potential climbed from 32 copies of the lowest tops. DFT tried 3 of the lowest paths, and a lower one may exist. Moves between sites and conformers are taken to be faster than the step. One calculator jumped between all these structures, which is the likely cause of any warning on its trajectory's energy.", "known_errors": ["Against 15 barriers of small molecules on Ru, Rh, Ir and NiAl, derived from measurements (three are those of functionals that match molecular beams, one of them RPBE), the mean absolute error was 0.41 eV (46% of the mean size) in rev-vdW-DF2, 0.50 (55%) in r²SCAN+rVV10, 0.35 (39%) in optB88-vdW and 0.16 (18%) in RPBE. On average rev-vdW-DF2 put the 7 from the gas 0.56 eV (77%) too low, the 5 splittings on the surface 0.29 eV (31%) too low and the 3 recombinations 0.28 eV (22%) too high. In rev-vdW-DF2, 29 differences between them of over 0.2 eV (0.87 on average) were 58% off, and 86% had the right sign. So rev-vdW-DF2 missed our pass mark (0.2 eV and 25%, with differences under 50% off and 85% right in sign). RPBE met it. Trends between faces are barely tested. No measured case had a halogen, a precursor or a large ligand, or was on Mo or a silicide.", "In all 26 whole reactions that were checked against tabulated enthalpies (of metal halides, carbonyls and RuO₄), all four methods put the way from the gaseous precursor to the film too far uphill, by a mean 1.6 to 1.9 eV a molecule (47% to 57% of the mean size). Their spread doesn't show this error, and how it's shared among the steps is unknown.", "A random 162 steps were searched again on PET-MAD alone, about three times as hard and from another seed. In rev-vdW-DF2 its top was over 0.1 eV lower (about 14% of a typical barrier) in 24, and that much higher in 11. Only 10 of the lower ones were converged saddles that lead to the products, and those were at most 0.5 eV lower.", "As a test of the program alone, VASP made r²SCAN+rVV10 single points on the same structures for 1099 steps of smaller fragments without spin. Its barriers differed from our DFT code's by a mean 0.004 eV (0.6% of their mean size), and by at most 0.03."], "outcome": "On the lowest proposed path DFT found no saddle, and its start relaxed straight to the products. The top is no stationary point: DFT relaxed it with its reacting coordinates held where PET-MAD's path was highest, and with springs on any other bond within the adsorbate that was about to part.", "top_above_the_reactants_eV": {"rev-vdW-DF2": -0.1, "r²SCAN+rVV10": -0.19, "optB88-vdW": -0.05, "RPBE": -0.32, "range": "0.27 eV, 164% of their mean size (0.14 eV without RPBE)"}, "reaction_energy_eV": {"rev-vdW-DF2": -0.59, "r²SCAN+rVV10": -0.73, "optB88-vdW": -0.58, "RPBE": -0.96, "range": "0.38 eV, 53% of their mean size (0.15 eV without RPBE)", "signs": "agree"}, "rates": {"about": "By transition-state theory, at kT/h over the highest in free energy of the top and the two sides, with no tunnelling, diffusion or count of equivalent paths. Where two fragments meet, a constant is per site, and is to be multiplied by both coverages. The adsorbate's atoms vibrate harmonically on a rigid slab, with imaginary modes and those under 50 cm⁻¹ raised to that, which understates the entropy of what is loosely bound.", "°C": [200, 300, 400], "forward": {"rev-vdW-DF2_zero_point_change_to_the_top_eV": -0.01, "rev-vdW-DF2_prefactor_over_the_top_at_300_°C_per_s": "4.3e+12", "log10_rate_constant_per_s": {"rev-vdW-DF2": [13.0, 13.1, 13.1], "r²SCAN+rVV10": [13.0, 13.1, 13.1], "optB88-vdW": [13.0, 13.1, 13.1], "RPBE": [13.0, 13.1, 13.1], "range": [0.0, 0.0, 0.0], "range_without_RPBE": [0.0, 0.0, 0.0]}}, "backward": {"rev-vdW-DF2_zero_point_change_to_the_top_eV": -0.01, "rev-vdW-DF2_prefactor_over_the_top_at_300_°C_per_s": "2.1e+12", "log10_rate_constant_per_s": {"rev-vdW-DF2": [6.4, 7.5, 8.4], "r²SCAN+rVV10": [4.8, 6.3, 7.3], "optB88-vdW": [6.4, 7.6, 8.4], "RPBE": [2.4, 4.3, 5.6], "range": [4.0, 3.3, 2.8], "range_without_RPBE": [1.6, 1.3, 1.1]}}}, "in_rev-vdW-DF2": {"apart": {"WOI2*": "W to 5 Si and 2 W; I to 1 Si (×2); O to 1 Si and 1 W", "WOI*": "W to 5 Si and 2 W; O to 1 Si", "I*": "I to 1 Si"}, "along_the_path": {"top": {"eV_against_the_top_on_the_structures_mesh": 0.0, "parting_W1–I2_Å": 3.18, "bonded": "W to 5 Si and 2 W; I to 1 Si (×2); O to 1 Si"}, "after": {"eV_against_the_top_on_the_structures_mesh": -0.39, "parting_W1–I2_Å": 4.68, "bonded": "W to 5 Si and 2 W; I to 1 Si; O to 1 Si"}}, "at_the_top": {"bonds_to_the_slab_Å": {"W1–Si(s)": [2.51, 2.52, 2.55, 2.6, 2.68], "W1–W(s)": [3.05, 3.34], "I2–Si(s)": [2.73], "I3–Si(s)": [2.71], "O4–Si(s)": [1.65]}, "own_bonds_Å": {"W1–I2": 3.18, "W1–I3": 2.89, "W1–O4": 2.02}, "bader_charge_e": -1.36, "bader_charges_e": {"W1": 0.7, "I2": -0.34, "I3": -0.35, "O4": -1.38}, "work_function_eV": {"clean": 4.63, "with_it": 4.93}, "d_band_centre_of_the_bonded_atoms_when_clean_eV": -0.31, "largest_move_of_a_slab_atom_Å": 0.33, "wavenumbers_cm-1": "19 29 38 50 85 104 127 134 154 232 431 647", "structure_Å": "W1 0.00 0.00 0.70; I2 2.49 0.91 2.45; I3 -1.78 0.98 2.75; O4 0.52 -1.76 1.54; Si(s) -0.16 0.10 -1.81; W(s) -0.96 2.57 -1.20; W(s) 2.26 -0.64 -1.25; Si(s) -1.72 -1.54 -0.50; Si(s) 1.41 1.71 -0.46; Si(s) -2.34 0.84 0.10; Si(s) 0.90 -2.44 0.08; Si(s) 3.80 1.08 0.06"}}, "notes": ["Another path has a saddle in rev-vdW-DF2, at +0.34 eV from this top.", "In rev-vdW-DF2, r²SCAN+rVV10, optB88-vdW, RPBE the top lies below the reactants or the products, so the barrier is only the rise to the higher of those."], "doubts": ["Some of these results are doubtful; see the notes after them."], "notes_on_the_results": {"doubts": ["WOI2* moves an atom of the slab by 0.93 Å, so it doesn't simply lie on the face as that was cut."]}, "run_times": ["a search for a fragment's poses with the learned potential PET-MAD (88 atoms): 493 s on 16 vCPUs (Intel Xeon).", "a search for a step's saddles with the learned potential PET-MAD (88 atoms): 636 s on 16 vCPUs (Intel Xeon).", "rev-vdW-DF2 search for a saddle and its ends in our DFT code, with the learned potential PET-MAD choosing the steps (88 atoms): 2,150 s on 16 vCPUs (Intel Xeon).", "rev-vdW-DF2 relaxation of a slab in our DFT code (84 atoms): 26 s on 16 vCPUs (AMD EPYC).", "rev-vdW-DF2 single point on a slab in our DFT code, with a search for lower electronic states, 3 runs (84 to 88 atoms): 16 to 292 s each on 16 vCPUs (AMD EPYC, Intel Xeon).", "r²SCAN+rVV10 single point on a slab in our DFT code, with a search for lower electronic states, 2 runs (84 to 88 atoms): 82 to 230 s each on 16 vCPUs (AMD EPYC, Intel Xeon).", "optB88-vdW single point on a slab in our DFT code, with a search for lower electronic states, 2 runs (84 to 88 atoms): 29 to 39 s each on 16 vCPUs (AMD EPYC).", "RPBE single point on a slab in our DFT code, with a search for lower electronic states, 2 runs (84 to 88 atoms): 19 to 40 s each on 16 vCPUs (AMD EPYC, Intel Xeon).", "searches for saddles and their ends with a learned potential, and not DFT (88 atoms): 42 s on one shared H100.", "rev-vdW-DF2 force constants of an adsorbate by finite differences in our DFT code (88 atoms): 255 s on 16 vCPUs (AMD EPYC)."]}